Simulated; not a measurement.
{"formula": "TbCd2", "space_group": "P6/mmm", "property": "electric field gradients and quadrupole couplings", "method": {"name": "r²SCAN", "program": "our DFT code", "known_error": "In our tests on 74 crystals, none a known magnet or with a U, 83 quadrupole couplings lay typically 10% from the measured ones, but small ones can be far off, and in four salts with nearly degenerate d orbitals Fe's Mössbauer splittings were mostly 1.6 to 3 times too large."}, "notes": ["The gradients are for atoms at rest. Vzz is the tensor's principal value of largest size.", "The gradients are those of the magnetic state, whose order, uneven filling of the orbitals or slight distortion can give a site a gradient or an asymmetry that the structure's symmetry forbids. Where it makes a site's atoms differ, the largest is given.", "In our tests on five metals of lanthanides with 4f in the core, each relaxed in both codes, our DFT code's and VASP's gradients at atoms other than the lanthanide and Pt differed by up to a quarter, and small ones and their asymmetries by more.", "The remaining notes are on the crystal's structure and ground state.", "Tb is calculated as trivalent, with its 4f electrons held in the core, so their moment and levels are left out. Its PAW file is pslibrary's, regenerated with an added f projector that was set by agreement with VASP."], "caution": "The crystal's structure or ground state is in some doubt; see the notes after the results.", "structure": {"cell": {"a": 4.907, "c": 3.49}, "sites": [["Tb", "1a", 0, 0, 0], ["Cd", "2d", "1/3", "2/3", 0.5]], "relaxed_in": "r²SCAN", "starting_structure": "a measured one from the Crystallography Open Database"}, "values": {"sites": {"Tb": {"Vzz_1e21_V_per_m2": null}, "Cd": {"Vzz_1e21_V_per_m2": 13.6, "asymmetry": 0.0, "Vzz_axis": "along c"}}}, "ground_state": {"method": "r²SCAN", "program": "our DFT code", "energy_above_hull_meV_per_atom": 0, "magnetic_order_without_4f_moments": "ferromagnetic", "kind_of_order_is_decided_in_this_method": false}, "notes_on_the_results": {"notes": ["In 10²¹ V/m², Vzz comes out as −5.62 (asymmetry 0.00) at Tb. That isn't given as a value, since the 4f electrons are frozen as a round shell, which leaves out their own gradient.", "The remaining notes are on the crystal's structure and ground state.", "The magnetic order is undecided, since the lowest states are too close to rank with confidence. DFT often gives a metal weak moments, outside its 4f shells, that the real one lacks, so this one's may not be real."]}, "run_times": {"this_property": ["Our DFT code, r²SCAN single point with electric field gradients (3 atoms, 16,928 k-points, spin-polarised): 39 s on 16 vCPUs (AMD EPYC).", "Our DFT code, r²SCAN single point with electric field gradients (3 atoms, 6,647 k-points, spin-polarised): 68 s on 4 vCPUs (AMD EPYC).", "Together these used 15 vCPU-minutes."]}}